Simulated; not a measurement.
{"formula": "Nb3Se5", "space_group": "P1", "property": "electric field gradients and quadrupole couplings", "method": {"name": "r²SCAN", "program": "dft", "known_error": "In our tests on 74 crystals, 83 quadrupole couplings of various elements lay typically 10% from the measured ones, and within 25% four times in five, though small ones can be far off."}, "notes": ["The gradients are for atoms at rest. Vzz is the tensor's principal value of largest size. A coupling is the size of eQVzz/h, for the isotope's tabulated quadrupole moment Q (Stone, IAEA, INDC(NDS)-0833, 2021). A site's number counts its element's sites in the structure's order."], "caution": "Some of these results are doubtful; see the notes after them.", "values": {"sites": {"Nb1": {"Vzz_1e21_V_per_m2": 1.24, "asymmetry": 0.46, "Vzz_axis": "at 58° to its shortest bond (to Se)", "isotope": "93Nb", "quadrupole_coupling_size_MHz": 9.61, "highest_NQR_line_MHz": 1.58}, "Nb2": {"Vzz_1e21_V_per_m2": -6.18, "asymmetry": 0.23, "Vzz_axis": "at 76° to its shortest bond (to Se)", "isotope": "93Nb", "quadrupole_coupling_size_MHz": 47.9, "highest_NQR_line_MHz": 7.94}, "Nb3": {"Vzz_1e21_V_per_m2": -5.15, "asymmetry": 0.53, "Vzz_axis": "at 21° to its shortest bond (to Se)", "isotope": "93Nb", "quadrupole_coupling_size_MHz": 39.8, "highest_NQR_line_MHz": 6.48}, "Nb4": {"Vzz_1e21_V_per_m2": -6.79, "asymmetry": 0.35, "Vzz_axis": "at 75° to its shortest bond (to Se)", "isotope": "93Nb", "quadrupole_coupling_size_MHz": 52.5, "highest_NQR_line_MHz": 8.67}, "Nb5": {"Vzz_1e21_V_per_m2": -4.26, "asymmetry": 0.12, "Vzz_axis": "at 14° to its shortest bond (to Se)", "isotope": "93Nb", "quadrupole_coupling_size_MHz": 32.9, "highest_NQR_line_MHz": 5.48}, "Nb6": {"Vzz_1e21_V_per_m2": -3.17, "asymmetry": 0.6, "Vzz_axis": "at 62° to its shortest bond (to Se)", "isotope": "93Nb", "quadrupole_coupling_size_MHz": 24.5, "highest_NQR_line_MHz": 3.97}, "Nb7": {"Vzz_1e21_V_per_m2": -7.01, "asymmetry": 0.47, "Vzz_axis": "at 39° to its shortest bond (to Se)", "isotope": "93Nb", "quadrupole_coupling_size_MHz": 54.2, "highest_NQR_line_MHz": 8.88}, "Nb8": {"Vzz_1e21_V_per_m2": -0.59, "asymmetry": 0.99, "isotope": "93Nb", "quadrupole_coupling_size_MHz": 4.58, "highest_NQR_line_MHz": 0.699}, "Nb9": {"Vzz_1e21_V_per_m2": -6.03, "asymmetry": 0.21, "Vzz_axis": "at 72° to its shortest bond (to Se)", "isotope": "93Nb", "quadrupole_coupling_size_MHz": 46.7, "highest_NQR_line_MHz": 7.75}, "Nb10": {"Vzz_1e21_V_per_m2": -8.29, "asymmetry": 0.54, "Vzz_axis": "at 14° to its shortest bond (to Se)", "isotope": "93Nb", "quadrupole_coupling_size_MHz": 64.2, "highest_NQR_line_MHz": 10.4}, "Nb11": {"Vzz_1e21_V_per_m2": -6.92, "asymmetry": 0.45, "Vzz_axis": "at 45° to its shortest bond (to Se)", "isotope": "93Nb", "quadrupole_coupling_size_MHz": 53.5, "highest_NQR_line_MHz": 8.77}, "Nb12": {"Vzz_1e21_V_per_m2": -5.67, "asymmetry": 0.19, "Vzz_axis": "at 44° to its shortest bond (to Se)", "isotope": "93Nb", "quadrupole_coupling_size_MHz": 43.9, "highest_NQR_line_MHz": 7.3}, "Se1": {"Vzz_1e21_V_per_m2": 5.57, "asymmetry": 0.24}, "Se2": {"Vzz_1e21_V_per_m2": 1.65, "asymmetry": 0.53}, "Se3": {"Vzz_1e21_V_per_m2": -5.47, "asymmetry": 0.18}, "Se4": {"Vzz_1e21_V_per_m2": -6.97, "asymmetry": 0.15}, "Se5": {"Vzz_1e21_V_per_m2": 6.07, "asymmetry": 0.12}, "Se6": {"Vzz_1e21_V_per_m2": -6.52, "asymmetry": 0.72}, "Se7": {"Vzz_1e21_V_per_m2": 5.55, "asymmetry": 0.31}, "Se8": {"Vzz_1e21_V_per_m2": -2.82, "asymmetry": 0.82}, "Se9": {"Vzz_1e21_V_per_m2": -7.54, "asymmetry": 0.54}, "Se10": {"Vzz_1e21_V_per_m2": -2.98, "asymmetry": 0.53}, "Se11": {"Vzz_1e21_V_per_m2": -5.02, "asymmetry": 0.18}, "Se12": {"Vzz_1e21_V_per_m2": -6.67, "asymmetry": 0.3}, "Se13": {"Vzz_1e21_V_per_m2": 6.09, "asymmetry": 0.43}, "Se14": {"Vzz_1e21_V_per_m2": -2.07, "asymmetry": 0.76}, "Se15": {"Vzz_1e21_V_per_m2": -5.87, "asymmetry": 0.29}, "Se16": {"Vzz_1e21_V_per_m2": -2.04, "asymmetry": 0.52}, "Se17": {"Vzz_1e21_V_per_m2": 7.09, "asymmetry": 0.64}, "Se18": {"Vzz_1e21_V_per_m2": -2.59, "asymmetry": 0.45}, "Se19": {"Vzz_1e21_V_per_m2": 6.26, "asymmetry": 0.17}, "Se20": {"Vzz_1e21_V_per_m2": -7.34, "asymmetry": 0.56}}}, "structure": {"cell": {"a": 8.26, "b": 9.278, "c": 9.65, "alpha": 93.96, "beta": 95.02, "gamma": 113.44}, "sites": [["Nb", "1a", 0, 0, 0], ["Nb", "1a", 0.0299, 0.8954, 0.504], ["Nb", "1a", 0.1449, 0.3107, 0.6042], ["Nb", "1a", 0.2325, 0.7058, 0.7028], ["Nb", "1a", 0.3387, 0.1051, 0.8027], ["Nb", "1a", 0.4355, 0.5025, 0.8922], ["Nb", "1a", 0.5485, 0.911, 0.0025], ["Nb", "1a", 0.5914, 0.3943, 0.5977], ["Nb", "1a", 0.6387, 0.3033, 0.1082], ["Nb", "1a", 0.7421, 0.7086, 0.2005], ["Nb", "1a", 0.8402, 0.1034, 0.2989], ["Nb", "1a", 0.9313, 0.5036, 0.4062], ["Se", "1a", 0.0023, 0.0544, 0.733], ["Se", "1a", 0.0496, 0.9546, 0.2498], ["Se", "1a", 0.1047, 0.4526, 0.8326], ["Se", "1a", 0.1338, 0.3594, 0.3414], ["Se", "1a", 0.2094, 0.8537, 0.9357], ["Se", "1a", 0.2297, 0.7515, 0.4413], ["Se", "1a", 0.3043, 0.2562, 0.0331], ["Se", "1a", 0.3252, 0.1405, 0.5343], ["Se", "1a", 0.4119, 0.6571, 0.1258], ["Se", "1a", 0.4328, 0.5713, 0.6321], ["Se", "1a", 0.5074, 0.0495, 0.233], ["Se", "1a", 0.5339, 0.9569, 0.739], ["Se", "1a", 0.598, 0.4536, 0.3316], ["Se", "1a", 0.6443, 0.3544, 0.8494], ["Se", "1a", 0.7014, 0.8518, 0.4273], ["Se", "1a", 0.7333, 0.7464, 0.9297], ["Se", "1a", 0.8044, 0.2488, 0.5318], ["Se", "1a", 0.8421, 0.1748, 0.0394], ["Se", "1a", 0.8973, 0.6507, 0.6385], ["Se", "1a", 0.937, 0.5572, 0.1457]], "relaxed_in": "r²SCAN", "starting_structure": "a guess, made by putting other elements into another crystal's structure, and relaxing or resizing it with learned potentials"}, "ground_state": {"method": "r²SCAN", "program": "dft", "energy_above_hull_meV_per_atom": 20, "magnetic_order": "none"}, "notes_on_the_results": {"notes": ["At Nb8, a coarser mesh of k-points changes the gradient by 7%.", "By Löwdin's projections, Nb10's d orbitals hold 4.22 electrons, and dxy + dx²−y² − (dxz + dyz)/2 − dz² is −0.11, with z along the axis of Vzz; Nb11's d orbitals hold 4.23 electrons, and dxy + dx²−y² − (dxz + dyz)/2 − dz² is −0.07, with z along the axis of Vzz; Nb7's d orbitals hold 4.22 electrons, and dxy + dx²−y² − (dxz + dyz)/2 − dz² is −0.07, with z along the axis of Vzz. These counts move charge from anions to cations, so they compare only between sites with like neighbours, and to about 0.03 electron. A positive imbalance makes Vzz more positive, but uneven p orbitals, which aren't counted, often outweigh it.", "At Se1, Se2, Se3, Se4, Se5, Se6, Se7, Se8, Se9, Se10, Se11, Se12, Se13, Se14, Se15, Se16, Se17, Se18, Se19 and Se20, a coarser mesh of k-points may change the gradient by up to a quarter, or by 0.04 × 10²¹ V/m² where it is small.", "Where the asymmetry is near 1, Vzz's sign and axis say little.", "The remaining notes are on the crystal's structure and ground state.", "The ground state's bands, in r²SCAN, touch or overlap only slightly, and that functional can close a real gap."]}, "run_times": {"this_property": ["r²SCAN single point with electric field gradients, 2 runs (32 atoms): 3.2 min (96 k-points) and 5.4 min (180 k-points) on 16 vCPUs (Intel Xeon).", "r²SCAN single point (32 atoms, 144 k-points): 6.1 min on 16 vCPUs (Intel Xeon).", "Together these used 3.9 vCPU-hours."]}}